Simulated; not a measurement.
{"series": "Exchange of hydroxide, oxide or water for L, with a charge of 0, to give Re(VII) with 1 × L, at a net charge of 0", "what_changes": "the ligand L", "about": "These values are gathered from the members' own records, and the series may have further members that aren't given here. A pair of members is compared in the methods that have both. The methods disagree on it if two put it in opposite orders, each by more than any stated margin, and it's otherwise too close to tell if one is within that margin. Signs are counted likewise. A percentage is null where the mean size is within the margin. Agreement between methods doesn't show that they're right.", "quantities": [{"quantity": "log₁₀ K of exchange, with 12 outer waters", "methods_and_checks": ["Single points in def2-TZVPD and SMD water, with any CCSD(T) in a local approximation (DLPNO) and near its basis limit, on B3LYP-D4's structures and vibrations of the lowest forms that a learned potential proposed, at 25 °C. Any CCSD(T) has ωB97M-V's outer waters. All methods share their arrangements, which scatter by about 6 kJ/mol a solute, so small differences between members may be chance. We found too few measured constants of this sort to check it. As a rough guide, this is the check of our binding constants. Against 553 binding constants that were measured, or follow from measured constants, ωB97M-V's values with 12 outer waters were 2.5 powers of ten off on average (50% of their mean size), with a mean error of +1.8.", {"for": ["L-tartrate, as C₄H₆O₆", "acetate, as C₂H₄O₂", "catecholate, as C₆H₆O₂", "fluoride, as HF", "glycinate, as C₂H₅NO₂", "malonate, as C₃H₄O₄", "oxalate, as C₂H₂O₄", "peroxide, as H₂O₂", "phosphate, as H₃PO₄", "silicate, as H₄SiO₄"], "about": "The local approximation can err more for a metal's oxo ions than for other species. On seven such reactions it was within 0.04 eV of canonical CCSD(T) for four, and off by 1.0, 2.2 and 2.3 powers of ten for the rest, the last being for HMnO₄'s pKa with no outer waters, which it puts at −2.0 against the canonical −4.3 (about 50% off)."}], "members": [{"member": "L-tartrate, as C₄H₆O₆", "note": "[ReO₃(OH)(H₂O)] + C₄H₆O₆ ⇌ [ReO₃(C₄H₅O₆)(H₂O)] + H₂O. Its record lists a doubt.", "ωB97M-V": 4.1, "PBE0-D3(BJ)": 4.1, "r²SCAN-D4": 4.8, "CCSD(T)": 5.4}, {"member": "acetate, as C₂H₄O₂", "note": "[ReO₃(OH)(H₂O)] + C₂H₄O₂ ⇌ [ReO₃(C₂H₄O₂)(OH)] + H₂O. Its record lists a doubt.", "ωB97M-V": -1.7, "PBE0-D3(BJ)": -2.6, "r²SCAN-D4": -2.8, "CCSD(T)": -2.2}, {"member": "catecholate, as C₆H₆O₂", "note": "[ReO₃(OH)(H₂O)] + C₆H₆O₂ ⇌ [ReO₃(C₆H₅O₂)(H₂O)] + H₂O. Its record lists a doubt.", "ωB97M-V": 2.0, "PBE0-D3(BJ)": 1.4, "r²SCAN-D4": 2.5, "CCSD(T)": 3.2}, {"member": "citrate, as C₆H₈O₇", "note": "[ReO₃(OH)(H₂O)] + C₆H₈O₇ ⇌ [ReO₂(C₆H₆O₇)(OH)(H₂O)] + H₂O. Its record lists a doubt.", "ωB97M-V": 1.4, "PBE0-D3(BJ)": -0.2, "r²SCAN-D4": 1.8}, {"member": "fluoride, as HF", "note": "[ReO₃(OH)(H₂O)] + HF ⇌ [ReO₃F(H₂O)₂]. Its record lists a doubt.", "ωB97M-V": 4.1, "PBE0-D3(BJ)": 1.7, "r²SCAN-D4": 3.0, "CCSD(T)": 3.9}, {"member": "glycinate, as C₂H₅NO₂", "note": "[ReO₃(OH)(H₂O)] + C₂H₅NO₂ ⇌ [ReO₃(C₂H₄NO₂)(H₂O)] + H₂O. Its record lists a doubt.", "ωB97M-V": 2.9, "PBE0-D3(BJ)": 1.6, "r²SCAN-D4": 1.2, "CCSD(T)": 4.4}, {"member": "malonate, as C₃H₄O₄", "note": "[ReO₃(OH)(H₂O)] + C₃H₄O₄ ⇌ [ReO₃(C₃H₃O₄)(H₂O)₂]. Its record lists a doubt.", "ωB97M-V": -2.4, "PBE0-D3(BJ)": -4.6, "r²SCAN-D4": -4.1, "CCSD(T)": -1.7}, {"member": "oxalate, as C₂H₂O₄", "note": "[ReO₃(OH)(H₂O)] + C₂H₂O₄ ⇌ [ReO₃(C₂HO₄)(H₂O)₂]. Its record lists a doubt.", "ωB97M-V": -1.0, "PBE0-D3(BJ)": -2.3, "r²SCAN-D4": -1.5, "CCSD(T)": 0.5}, {"member": "peroxide, as H₂O₂", "note": "[ReO₃(OH)(H₂O)] + H₂O₂ ⇌ [ReO₂(O₂)(OH)(H₂O)] + H₂O. Its record lists a doubt.", "ωB97M-V": -1.8, "PBE0-D3(BJ)": -2.0, "r²SCAN-D4": -0.6, "CCSD(T)": -1.5}, {"member": "phosphate, as H₃PO₄", "note": "[ReO₃(OH)(H₂O)] + H₃PO₄ ⇌ [ReO₃(H₂PO₄)(H₂O)₂]. Its record lists a doubt.", "ωB97M-V": 0.7, "PBE0-D3(BJ)": -1.5, "r²SCAN-D4": -1.0, "CCSD(T)": 1.8}, {"member": "silicate, as H₄SiO₄", "note": "[ReO₃(OH)(H₂O)] + H₄SiO₄ ⇌ [ReO₃(H₃SiO₄)(H₂O)₂]. Its record lists a doubt.", "ωB97M-V": -0.8, "PBE0-D3(BJ)": -2.5, "r²SCAN-D4": -1.8, "CCSD(T)": -0.2}], "agreement": {"margin": 0.5, "all methods": {"on_each_member's_sign": {"agree": 7, "disagree": 1, "too_close_to_tell": 3}, "on_each_pair's_order": {"agree": 40, "disagree": 4, "too_close_to_tell": 11}}, "PBE0-D3(BJ) against ωB97M-V": {"on_each_member's_sign": {"agree": 9, "disagree": 1, "too_close_to_tell": 1}, "on_each_pair's_order": {"agree": 44, "disagree": 0, "too_close_to_tell": 11}, "mean_difference": -1.31, "mean_absolute_difference_as_percent_of_the_mean_size": 62.9, "mean_absolute_difference_in_changes_between_members_as_percent_of_their_mean_size": 34.2}, "r²SCAN-D4 against ωB97M-V": {"on_each_member's_sign": {"agree": 10, "disagree": 1}, "on_each_pair's_order": {"agree": 45, "disagree": 4, "too_close_to_tell": 6}, "mean_difference": -0.545, "mean_absolute_difference_as_percent_of_the_mean_size": 50.7, "mean_absolute_difference_in_changes_between_members_as_percent_of_their_mean_size": 43.9}, "CCSD(T) against ωB97M-V": {"on_each_member's_sign": {"agree": 8, "disagree": 0, "too_close_to_tell": 2}, "on_each_pair's_order": {"agree": 39, "disagree": 0, "too_close_to_tell": 6}, "mean_difference": 0.75, "mean_absolute_difference_as_percent_of_the_mean_size": 41.4, "mean_absolute_difference_in_changes_between_members_as_percent_of_their_mean_size": 27.8}}}, {"quantity": "log₁₀ K of exchange, with no outer waters", "methods_and_checks": ["Single points in def2-TZVPD and SMD water, with any CCSD(T) in a local approximation (DLPNO) and near its basis limit, on B3LYP-D4's structures and vibrations of the lowest forms that a learned potential proposed, at 25 °C. Each species' form was chosen by ωB97M-V, allowing for outer waters, and so needn't be its lowest without them, or in another method. We found too few measured constants of this sort to check it. As a rough guide, this is the check of our binding constants. Against 553 binding constants that were measured, or follow from measured constants, ωB97M-V's values with no outer waters were 9.3 powers of ten off on average (185% of their mean size), with a mean error of +9.3.", {"for": ["L-tartrate, as C₄H₆O₆", "acetate, as C₂H₄O₂", "catecholate, as C₆H₆O₂", "fluoride, as HF", "glycinate, as C₂H₅NO₂", "malonate, as C₃H₄O₄", "oxalate, as C₂H₂O₄", "peroxide, as H₂O₂", "phosphate, as H₃PO₄", "silicate, as H₄SiO₄"], "about": "The local approximation can err more for a metal's oxo ions than for other species. On seven such reactions it was within 0.04 eV of canonical CCSD(T) for four, and off by 1.0, 2.2 and 2.3 powers of ten for the rest, the last being for HMnO₄'s pKa with no outer waters, which it puts at −2.0 against the canonical −4.3 (about 50% off)."}], "members": [{"member": "L-tartrate, as C₄H₆O₆", "note": "[ReO₃(OH)(H₂O)] + C₄H₆O₆ ⇌ [ReO₃(C₄H₅O₆)(H₂O)] + H₂O. Its record lists a doubt.", "ωB97M-V": -2.4, "PBE0-D3(BJ)": -1.9, "r²SCAN-D4": -1.1, "LC-ωPBE-D3(BJ)": -1.7, "CCSD(T)": -1.1}, {"member": "acetate, as C₂H₄O₂", "note": "[ReO₃(OH)(H₂O)] + C₂H₄O₂ ⇌ [ReO₃(C₂H₄O₂)(OH)] + H₂O. Its record lists a doubt.", "ωB97M-V": -1.9, "PBE0-D3(BJ)": -1.8, "r²SCAN-D4": -1.9, "LC-ωPBE-D3(BJ)": -1.7, "CCSD(T)": -2.4}, {"member": "catecholate, as C₆H₆O₂", "note": "[ReO₃(OH)(H₂O)] + C₆H₆O₂ ⇌ [ReO₃(C₆H₅O₂)(H₂O)] + H₂O. Its record lists a doubt.", "ωB97M-V": -2.4, "PBE0-D3(BJ)": -2.1, "r²SCAN-D4": -1.1, "LC-ωPBE-D3(BJ)": -1.8, "CCSD(T)": -1.2}, {"member": "citrate, as C₆H₈O₇", "note": "[ReO₃(OH)(H₂O)] + C₆H₈O₇ ⇌ [ReO₂(C₆H₆O₇)(OH)(H₂O)] + H₂O. Its record lists a doubt.", "ωB97M-V": -1.9, "PBE0-D3(BJ)": -1.9, "r²SCAN-D4": 0.0, "LC-ωPBE-D3(BJ)": -1.7}, {"member": "fluoride, as HF", "note": "[ReO₃(OH)(H₂O)] + HF ⇌ [ReO₃F(H₂O)₂]. Its record lists a doubt.", "ωB97M-V": 2.4, "PBE0-D3(BJ)": 1.7, "r²SCAN-D4": 3.9, "LC-ωPBE-D3(BJ)": 2.5, "CCSD(T)": 2.2}, {"member": "glycinate, as C₂H₅NO₂", "note": "[ReO₃(OH)(H₂O)] + C₂H₅NO₂ ⇌ [ReO₃(C₂H₄NO₂)(H₂O)] + H₂O. Its record lists a doubt.", "ωB97M-V": 3.6, "PBE0-D3(BJ)": 3.8, "r²SCAN-D4": 3.6, "LC-ωPBE-D3(BJ)": 4.4, "CCSD(T)": 5.1}, {"member": "malonate, as C₃H₄O₄", "note": "[ReO₃(OH)(H₂O)] + C₃H₄O₄ ⇌ [ReO₃(C₃H₃O₄)(H₂O)₂]. Its record lists a doubt.", "ωB97M-V": -4.1, "PBE0-D3(BJ)": -3.5, "r²SCAN-D4": -2.0, "LC-ωPBE-D3(BJ)": -3.8, "CCSD(T)": -3.4}, {"member": "oxalate, as C₂H₂O₄", "note": "[ReO₃(OH)(H₂O)] + C₂H₂O₄ ⇌ [ReO₃(C₂HO₄)(H₂O)₂]. Its record lists a doubt.", "ωB97M-V": -3.8, "PBE0-D3(BJ)": -3.6, "r²SCAN-D4": -2.3, "LC-ωPBE-D3(BJ)": -3.6, "CCSD(T)": -2.3}, {"member": "peroxide, as H₂O₂", "note": "[ReO₃(OH)(H₂O)] + H₂O₂ ⇌ [ReO₂(O₂)(OH)(H₂O)] + H₂O. Its record lists a doubt.", "ωB97M-V": -3.9, "PBE0-D3(BJ)": -4.0, "r²SCAN-D4": -2.0, "LC-ωPBE-D3(BJ)": -4.3, "CCSD(T)": -3.7}, {"member": "phosphate, as H₃PO₄", "note": "[ReO₃(OH)(H₂O)] + H₃PO₄ ⇌ [ReO₃(H₂PO₄)(H₂O)₂]. Its record lists a doubt.", "ωB97M-V": -1.3, "PBE0-D3(BJ)": -1.0, "r²SCAN-D4": -0.1, "LC-ωPBE-D3(BJ)": -0.7, "CCSD(T)": -0.2}, {"member": "silicate, as H₄SiO₄", "note": "[ReO₃(OH)(H₂O)] + H₄SiO₄ ⇌ [ReO₃(H₃SiO₄)(H₂O)₂]. Its record lists a doubt.", "ωB97M-V": -3.5, "PBE0-D3(BJ)": -3.2, "r²SCAN-D4": -2.2, "LC-ωPBE-D3(BJ)": -2.9, "CCSD(T)": -2.9}], "agreement": {"margin": 0.5, "all methods": {"on_each_member's_sign": {"agree": 9, "disagree": 0, "too_close_to_tell": 2}, "on_each_pair's_order": {"agree": 37, "disagree": 1, "too_close_to_tell": 17}}, "PBE0-D3(BJ) against ωB97M-V": {"on_each_member's_sign": {"agree": 11, "disagree": 0}, "on_each_pair's_order": {"agree": 43, "disagree": 0, "too_close_to_tell": 12}, "mean_difference": 0.155, "mean_absolute_difference_as_percent_of_the_mean_size": 10.6, "mean_absolute_difference_in_changes_between_members_as_percent_of_their_mean_size": 13.8}, "r²SCAN-D4 against ωB97M-V": {"on_each_member's_sign": {"agree": 9, "disagree": 0, "too_close_to_tell": 2}, "on_each_pair's_order": {"agree": 37, "disagree": 0, "too_close_to_tell": 18}, "mean_difference": 1.27, "mean_absolute_difference_as_percent_of_the_mean_size": 44.9, "mean_absolute_difference_in_changes_between_members_as_percent_of_their_mean_size": 27.8}, "LC-ωPBE-D3(BJ) against ωB97M-V": {"on_each_member's_sign": {"agree": 11, "disagree": 0}, "on_each_pair's_order": {"agree": 44, "disagree": 0, "too_close_to_tell": 11}, "mean_difference": 0.355, "mean_absolute_difference_as_percent_of_the_mean_size": 15.1, "mean_absolute_difference_in_changes_between_members_as_percent_of_their_mean_size": 14.4}, "CCSD(T) against ωB97M-V": {"on_each_member's_sign": {"agree": 9, "disagree": 0, "too_close_to_tell": 1}, "on_each_pair's_order": {"agree": 34, "disagree": 0, "too_close_to_tell": 11}, "mean_difference": 0.74, "mean_absolute_difference_as_percent_of_the_mean_size": 30.0, "mean_absolute_difference_in_changes_between_members_as_percent_of_their_mean_size": 28.8}}}, {"quantity": "the product's shortest bond from the centre to that ligand, in Å", "methods_and_checks": ["B3LYP-D4 in C-PCM water, with no outer waters. Each species' form was chosen by ωB97M-V, allowing for outer waters, and so needn't be its lowest without them, or in another method."], "members": [{"member": "L-tartrate, as C₄H₆O₆", "note": "In [ReO₃(C₄H₅O₆)(H₂O)].", "B3LYP-D4": 1.996}, {"member": "acetate, as C₂H₄O₂", "note": "In [ReO₃(C₂H₄O₂)(OH)].", "B3LYP-D4": 2.491}, {"member": "catecholate, as C₆H₆O₂", "note": "In [ReO₃(C₆H₅O₂)(H₂O)].", "B3LYP-D4": 1.973}, {"member": "citrate, as C₆H₈O₇", "note": "In [ReO₂(C₆H₆O₇)(OH)(H₂O)].", "B3LYP-D4": 1.913}, {"member": "fluoride, as HF", "note": "In [ReO₃F(H₂O)₂].", "B3LYP-D4": 1.957}, {"member": "glycinate, as C₂H₅NO₂", "note": "In [ReO₃(C₂H₄NO₂)(H₂O)].", "B3LYP-D4": 2.069}, {"member": "malonate, as C₃H₄O₄", "note": "In [ReO₃(C₃H₃O₄)(H₂O)₂].", "B3LYP-D4": 2.083}, {"member": "oxalate, as C₂H₂O₄", "note": "In [ReO₃(C₂HO₄)(H₂O)₂].", "B3LYP-D4": 2.133}, {"member": "peroxide, as H₂O₂", "note": "In [ReO₂(O₂)(OH)(H₂O)].", "B3LYP-D4": 1.896}, {"member": "phosphate, as H₃PO₄", "note": "In [ReO₃(H₂PO₄)(H₂O)₂].", "B3LYP-D4": 2.052}, {"member": "silicate, as H₄SiO₄", "note": "In [ReO₃(H₃SiO₄)(H₂O)₂].", "B3LYP-D4": 1.957}]}]}